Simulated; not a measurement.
{"formula": "TiF4", "space_group": "P-1", "property": "band gap", "method": {"name": "HSE06, without phonons or spin–orbit coupling, but for the values that name the coupling", "program": "dft", "known_error": "We have no test on such crystals, and in our tests on other compounds of early transition metals HSE06 was usually wider than the measured gap, mostly an edge of absorption, by 0.4 to 1.0 eV."}, "notes": ["HSE06's band edges were sought on its k-mesh, at points where the ground state's bands lie at or near their edges, and where its own levels pointed to a narrower gap. So a place that symmetry doesn't fix is usually taken from those bands, and is only rough.", "Coordinates of k are in the reciprocal axes of the conventional cell."], "caution": "The crystal's structure or ground state is in some doubt; see the notes after the results.", "values": {"band_gap_eV": 7.35, "gap_type": "indirect, but nearly direct", "valence_top_at": "near k = (0.29, −0.6, 0.02)", "conduction_bottom_at": "zone-boundary point k = (0, 0.5, 0)", "least_direct_gap_eV": 7.37, "least_direct_gap_at": "zone-boundary point k = (0, 0.5, 0)", "band_gap_with_spin_orbit_eV": 7.35}, "structure": {"cell": {"a": 4.853, "b": 5.368, "c": 5.739, "alpha": 105.66, "beta": 90.09, "gamma": 115.89}, "sites": [["Ti", "2i", 0.2471, 0.493, 0.3168], ["F", "2i", 0.171, 0.7188, 0.6539], ["F", "2i", 0.218, 0.7438, 0.192], ["F", "2i", 0.2835, 0.2518, 0.0626], ["F", "2i", 0.3303, 0.2854, 0.5469]], "relaxed_in": "r²SCAN+rVV10", "starting_structure": "a calculated one from the Alexandria database"}, "ground_state": {"method": "r²SCAN+rVV10", "program": "dft", "energy_above_hull_meV_per_atom": 31, "band_gap_eV": 5.7, "magnetic_order": "none"}, "notes_on_the_results": {"notes": ["Spin–orbit coupling doesn't change the gap in r²SCAN on this structure, and so is taken not to change HSE06's.", "The remaining notes are on the crystal's structure and ground state.", "The crystal lies 31 meV per atom above another structure of this formula, one from our own calculations in space group P-42_1m.", "Another structure of this formula, one from the Materials Project in space group Pnma, lies 22 meV per atom below the crystal."]}, "run_times": {"this_property": ["HSE06 single point with band energies (10 atoms, 48 k-points, bands at 10 k-points): 13 s on 16 vCPUs (AMD EPYC).", "r²SCAN single point (10 atoms, 80 k-points): 11 s on 4 vCPUs (AMD EPYC).", "r²SCAN single point (10 atoms, 336 k-points): 8 s on 16 vCPUs (AMD EPYC).", "r²SCAN single point with band energies (10 atoms, 80 k-points, bands at 260 k-points): 7 s on 16 vCPUs (AMD EPYC).", "r²SCAN single point with band energies (10 atoms, 80 k-points, bands at 38 k-points): 9 s on 4 vCPUs (AMD EPYC).", "r²SCAN+SOC single point with band energies (10 atoms, 80 k-points, with a search for the band edges over many further k-points): 10 s on 16 vCPUs (AMD EPYC).", "Together these used 11 vCPU-minutes.", "Of these, the runs added for a study of the band edges with spin–orbit coupling (methods run: r²SCAN, r²SCAN+SOC) used 8.0 vCPU-minutes.", "A calculation may also rest on runs that weren't added for it."]}}